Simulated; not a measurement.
{"formula": "FeV(P2O7)2", "space_group": "P1", "property": "dielectric response", "method": {"name": "r²SCAN+U (U = 2.5 eV on Fe and 1 eV on V) finite displacements for the vibrations and the Born charges, by forces and Berry phases, and HSE06 perturbation theory for the electronic permittivity, at 0 K, in its magnetic order", "program": "dft", "known_error": "In our tests of this method on magnetic insulators in which HSE06 gave a value, most of them with a U, the electronic permittivity was typically 5% from the measured one (12 crystals, whose mean errors reached 10%), and the static one typically 7% (15, many measured at room temperature, whose mean errors reached 21%)."}, "notes": ["Perturbation theory here doesn't take r²SCAN with spin, so the electronic permittivity is HSE06's, on the same structure.", "The indices and the reflectance, at normal incidence, hold well below the gap and above the vibrations, and the polarisability is by Clausius and Mossotti's relation. A single permittivity is a mean over directions, and the single index and the reflectance follow from the mean electronic permittivity. The principal indices are listed lowest first, and the birefringence is their spread.", "Tensors have x along a and y in the plane of a and b, and a Born tensor is that of the atom at its site's listed position, with a row for each direction of the field. An element's sites are numbered in the structure's order.", "The listed frequencies are harmonic, at Γ and transverse, with each degenerate set given once. Stability away from Γ wasn't calculated.", "The static permittivity is for a cell that keeps its shape, so it leaves out any part from a piezoelectric strain.", "The remaining notes are on the crystal's structure and ground state.", "In our tests on oxides, the gap in r²SCAN with a U missed measured ones by 0.5 eV on average, and was about as often too wide as too narrow.", "r²SCAN+U can choose the wrong magnetic order, or give one to a crystal that really has none."], "caution": "Some of these results are doubtful; see the notes after them.", "values": {"static_permittivity": 13.1, "electronic_permittivity": 3.52, "ionic_permittivity": 9.58, "refractive_index": 1.88, "principal_refractive_indices": [1.788, 1.881, 1.96], "birefringence": 0.172, "reflectance_below_the_gap": 0.093, "electronic_polarisability_Å3_per_formula_unit": 27.9, "static_permittivity_tensor": [[18.6, 1.0, -0.6], [1.0, 10.2, -1.7], [-0.6, -1.7, 10.5]], "electronic_permittivity_tensor": [[3.71, 0.14, -0.09], [0.14, 3.33, -0.2], [-0.09, -0.2, 3.53]], "born_charges_e": [{"site": "Fe", "mean": 4.54, "tensor": [[4.23, 0.07, -0.63], [0.39, 4.32, -0.2], [1.07, -0.25, 5.08]]}, {"site": "V", "mean": 6.53, "tensor": [[8.03, -0.07, 1.68], [0.77, 5.79, -0.44], [-1.35, -0.59, 5.76]]}, {"site": "P1", "mean": 4.51, "tensor": [[3.82, 0.49, -0.03], [-0.39, 5.43, -0.88], [-0.5, -1.5, 4.28]]}, {"site": "P2", "mean": 4.19, "tensor": [[4.38, 0.23, -0.38], [0.46, 3.64, -1.81], [-0.93, -1.62, 4.54]]}, {"site": "P3", "mean": 4.74, "tensor": [[5.88, 0.25, -0.69], [-0.22, 4.51, 1.42], [0.56, 1.42, 3.82]]}, {"site": "P4", "mean": 4.57, "tensor": [[5.86, 0.42, -0.42], [-0.26, 3.85, 1.0], [0.53, 1.21, 3.99]]}, {"site": "O1", "mean": -2.05, "tensor": [[-1.35, -0.33, -0.17], [-0.24, -2.62, -1.42], [-0.37, -1.5, -2.17]]}, {"site": "O2", "mean": -2.39, "tensor": [[-3.87, 1.6, 1.29], [1.35, -1.81, -0.88], [1.1, -0.87, -1.48]]}, {"site": "O3", "mean": -2.01, "tensor": [[-2.58, -0.65, 0.9], [-0.56, -1.53, 0.53], [1.04, 0.67, -1.92]]}, {"site": "O4", "mean": -2.36, "tensor": [[-3.91, -1.16, -1.94], [-0.58, -1.2, -0.62], [-1.28, -0.75, -1.97]]}, {"site": "O5", "mean": -1.95, "tensor": [[-2.25, 0.59, -0.59], [0.79, -1.56, 0.9], [-0.85, 0.81, -2.03]]}, {"site": "O6", "mean": -2.39, "tensor": [[-1.11, -0.57, 0.31], [-0.76, -3.54, 2.27], [0.69, 2.23, -2.51]]}, {"site": "O7", "mean": -2.09, "tensor": [[-1.64, -0.82, 0.97], [-0.86, -1.82, 1.5], [1.24, 1.52, -2.83]]}, {"site": "O8", "mean": -2.3, "tensor": [[-3.43, -1.46, -1.39], [-1.19, -1.7, -0.92], [-1.1, -0.86, -1.78]]}, {"site": "O9", "mean": -1.99, "tensor": [[-1.32, 0.5, 0.11], [0.89, -3.42, -0.6], [0.09, -0.44, -1.22]]}, {"site": "O10", "mean": -1.88, "tensor": [[-1.95, 0.28, -0.75], [0.57, -1.56, 0.52], [-0.99, 0.52, -2.12]]}, {"site": "O11", "mean": -2.04, "tensor": [[-3.32, 1.0, 1.47], [0.66, -1.21, -0.6], [0.98, -0.63, -1.6]]}, {"site": "O12", "mean": -1.95, "tensor": [[-2.32, -0.86, 0.6], [-1.04, -1.77, 0.69], [0.9, 0.85, -1.76]]}, {"site": "O13", "mean": -1.76, "tensor": [[-1.57, 0.76, -0.01], [0.52, -2.22, 0.42], [-0.17, 0.55, -1.47]]}, {"site": "O14", "mean": -1.92, "tensor": [[-1.59, -0.28, -0.33], [-0.3, -1.58, -0.87], [-0.65, -0.75, -2.61]]}], "infrared_active_frequencies_cm-1": [63, 97, 118, 135, 156, 174, 181, 198, 203, 213, 222, 229, 234, 263, 269, 279, 294, 303, 316, 323, 347, 352, 364, 373, 398, 409, 419, 428, 450, 479, 490, 511, 517, 519, 533, 540, 567, 584, 605, 620, 640, 752, 776, 867, 891, 920, 936, 983, 1018, 1040, 1093, 1103, 1109, 1159, 1174, 1189, 1249], "permittivity_that_each_adds": [0.05, 0.0, 0.04, 0.62, 0.1, 0.23, 0.02, 0.35, 0.18, 0.09, 0.2, 0.56, 1.05, 0.53, 0.84, 0.04, 0.25, 0.51, 0.43, 0.44, 0.36, 0.26, 0.23, 0.13, 0.01, 0.02, 0.03, 0.15, 0.09, 0.02, 0.18, 0.07, 0.02, 0.03, 0.01, 0.03, 0.01, 0.01, 0.01, 0.11, 0.01, 0.05, 0.0, 0.25, 0.04, 0.18, 0.17, 0.24, 0.01, 0.05, 0.01, 0.05, 0.01, 0.03, 0.12, 0.05, 0.0], "other_optical_frequencies_cm-1": [], "highest_polar_longitudinal_frequency_cm-1": 1285}, "structure": {"cell": {"a": 4.811, "b": 6.958, "c": 7.948, "alpha": 89.51, "beta": 89.06, "gamma": 74.05}, "sites": [["Fe", "1a", -0.0037, 0.0012, 0.0007], ["V", "1a", 0.4274, 0.5402, 0.4986], ["P", "1a", 0.4546, 0.1588, 0.76], ["P", "1a", 0.6017, 0.7633, 0.1792], ["P", "1a", 0.8202, 0.7726, 0.6864], ["P", "1a", 0.9845, 0.3775, 0.2637], ["O", "1a", 0.0748, 0.1876, 0.168], ["O", "1a", 0.0661, 0.7096, 0.5561], ["O", "1a", 0.1824, 0.1034, 0.8024], ["O", "1a", 0.2477, 0.4401, 0.3229], ["O", "1a", 0.3655, 0.8015, 0.0536], ["O", "1a", 0.386, 0.3458, 0.6434], ["O", "1a", 0.4827, 0.7369, 0.3594], ["O", "1a", 0.6153, 0.6388, 0.6695], ["O", "1a", 0.6453, 0.9923, 0.6321], ["O", "1a", 0.6335, 0.183, 0.9068], ["O", "1a", 0.782, 0.3752, 0.4165], ["O", "1a", 0.781, 0.9078, 0.1866], ["O", "1a", 0.8077, 0.5438, 0.1395], ["O", "1a", 0.9242, 0.7759, 0.8615]], "relaxed_in": "r²SCAN+U (U = 2.5 eV on Fe and 1 eV on V)", "starting_structure": "a calculated one from the Materials Project"}, "ground_state": {"method": "r²SCAN+U", "program": "dft", "energy_above_hull_meV_per_atom": 27, "magnetic_order": "antiferromagnetic"}, "notes_on_the_results": {"notes": ["Of the 9.58 that the ions add to the mean permittivity, 1.05 comes from the vibration at 234 cm⁻¹ (kinetic energy 68% O and 24% V) and 0.84 from that at 269 cm⁻¹ (47% O, 30% Fe, 12% V and 10% P). The lowest vibration that adds 0.1 or more is at 135 cm⁻¹ (56% O, 21% P and 15% V), and adds 0.62. The polar vibrations' mean frequency, weighted by what each adds and taken over inverse squares, is 256 cm⁻¹. That leaves out those under 135 cm⁻¹, which together add only 0.09.", "The lowest optical vibration's kinetic energy is 64% O and 30% P, and the highest one's 62% O and 38% P.", "Where the gap without exact exchange is narrow or closed, as it is here, HSE06's electronic permittivity can be far off.", "For comparison, the crystal was relaxed again and calculated wholly in PBEsol, with a U of 3.5 eV on Fe and 2.4 eV on V. Its volume there is 1.2% larger. Its gap on the k-mesh is then 1.24 eV. That gives a mean electronic permittivity of 4.37 and a static one of 14.6, with the lowest vibration at 62 cm⁻¹. That relaxation, and any run in PBEsol with phonons or Berry phases, count in this record's times, but not in its values."]}, "run_times": {"this_property": ["r²SCAN+U finite-difference Γ-point phonons with their ground state (40 atoms, 48 k-points, spin-polarised): 1.8 h on 16 vCPUs (Intel Xeon).", "r²SCAN+U single point with Berry-phase polarisation, 121 runs (40 atoms, 120 k-points, spin-polarised): 43 s to 4.2 min each on 16 vCPUs, summing to 3.4 h.", "HSE06 single point (40 atoms, 24 k-points, spin-polarised): 1.9 min on 16 vCPUs (AMD EPYC).", "HSE06 DFPT permittivity and Born charges with their ground state (40 atoms, 24 k-points, further k-points of its own for the field's response, spin-polarised): 12 min on 32 vCPUs (AMD EPYC).", "PBEsol+U single point, 2 runs (40 atoms, spin-polarised): 18 s (24 k-points) and 50 s (90 k-points) on 16 vCPUs (AMD EPYC).", "PBEsol+U relaxation (40 atoms, 24 k-points, spin-polarised, 8 steps): 31 s on 16 vCPUs (AMD EPYC).", "PBEsol+U single point with band energies, 3 runs (40 atoms, 90 k-points, spin-polarised): from 47 s (bands at 15 k-points) to 4.1 min (bands at 107 k-points) on 16 vCPUs, summing to 6.1 min.", "PBEsol+U DFPT Γ-point phonons, permittivity and Born charges with their ground state (40 atoms, 48 k-points, further k-points of its own for the field's response, spin-polarised): 34 min on 16 vCPUs (Intel Xeon).", "Together these used 101 vCPU-hours."]}}